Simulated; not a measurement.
{"formula": "BaSrMgP2", "space_group": "Cmc2_1", "property": "infrared spectrum", "method": {"name": "r²SCAN+rVV10, from the harmonic vibrations at Γ and the Born charges, with the response to a field in r²SCAN", "program": "dft", "known_error": "In our tests of r²SCAN on 200 measured infrared and Raman lines of 41 crystals, half of the frequencies were within 1.6% and nine in ten within 7%, soft ones worst, but no intensity was compared with a measurement."}, "notes": ["By symmetry, the optical modes are 5A2, seen in Raman spectra alone; and 9A1 + 4B1 + 9B2, seen in both Raman and infrared spectra.", "Only a few kinds of bond are examined in naming a mode's motion, so it may also stretch others.", "The lines are at their harmonic, transverse frequencies. Stability away from Γ wasn't calculated. Intensities are areas, averaged over directions and for a mole of the formula as it's written. A relative one has the largest as 100, and is null where symmetry forbids the line. Brackets give the direction of the field that is absorbed. Only the main shares of the kinetic energy are given.", "The remaining notes are on the crystal's structure and ground state.", "The gap in r²SCAN+rVV10 is typically 20 to 30% too narrow, by our tests."], "values": {"infrared_active_lines": 22, "strongest_line_cm-1": 301, "its_intensity_km_per_mol": 498, "total_intensity_km_per_mol": 2605, "highest_polar_longitudinal_frequency_cm-1": 350, "lines": [{"frequency_cm-1": 67, "symmetry": "A1 (∥ c)", "relative_intensity": 0, "raman_active": true, "kinetic_energy": "Ba 75%"}, {"frequency_cm-1": 75, "symmetry": "A2", "relative_intensity": null, "raman_active": true, "kinetic_energy": "Ba 56%, Sr 41%"}, {"frequency_cm-1": 77, "symmetry": "B1 (∥ a)", "relative_intensity": 0, "raman_active": true, "kinetic_energy": "Sr 55%, Ba 42%"}, {"frequency_cm-1": 79, "symmetry": "B2 (∥ b)", "relative_intensity": 0, "raman_active": true, "kinetic_energy": "Ba 51%, Sr 31%"}, {"frequency_cm-1": 88, "symmetry": "A2", "relative_intensity": null, "raman_active": true, "kinetic_energy": "Sr 54%, Ba 43%"}, {"frequency_cm-1": 102, "symmetry": "A1 (∥ c)", "relative_intensity": 0, "raman_active": true, "kinetic_energy": "Sr 69%, Ba 17%"}, {"frequency_cm-1": 108, "symmetry": "A1 (∥ c)", "relative_intensity": 1, "raman_active": true, "kinetic_energy": "Sr 51%, Ba 43%"}, {"frequency_cm-1": 116, "symmetry": "B2 (∥ b)", "relative_intensity": 1, "raman_active": true, "kinetic_energy": "Ba 49%, Sr 38%"}, {"frequency_cm-1": 136, "symmetry": "B2 (∥ b)", "relative_intensity": 0, "raman_active": true, "kinetic_energy": "Sr 57%, Ba 38%"}, {"frequency_cm-1": 157, "symmetry": "A2", "relative_intensity": null, "raman_active": true, "kinetic_energy": "P 59%, Mg 37%"}, {"frequency_cm-1": 160, "symmetry": "B1 (∥ a)", "relative_intensity": 42, "raman_active": true, "kinetic_energy": "P 47%, Mg 28%, Sr 16%"}, {"frequency_cm-1": 161, "symmetry": "B2 (∥ b)", "relative_intensity": 80, "raman_active": true, "kinetic_energy": "P 58%, Sr 30%"}, {"frequency_cm-1": 167, "symmetry": "A1 (∥ c)", "relative_intensity": 0, "raman_active": true, "kinetic_energy": "Mg 68%, P 22%"}, {"frequency_cm-1": 173, "symmetry": "A1 (∥ c)", "relative_intensity": 37, "raman_active": true, "kinetic_energy": "P 63%, Sr 20%"}, {"frequency_cm-1": 196, "symmetry": "A2", "relative_intensity": null, "raman_active": true, "kinetic_energy": "P 98%"}, {"frequency_cm-1": 197, "symmetry": "B1 (∥ a)", "relative_intensity": 49, "raman_active": true, "kinetic_energy": "P 93%"}, {"frequency_cm-1": 201, "symmetry": "B2 (∥ b)", "relative_intensity": 3, "raman_active": true, "kinetic_energy": "Mg 56%, P 23%"}, {"frequency_cm-1": 207, "symmetry": "A1 (∥ c)", "relative_intensity": 50, "raman_active": true, "kinetic_energy": "P 80%", "motion": "stretches Mg–P"}, {"frequency_cm-1": 216, "symmetry": "A1 (∥ c)", "relative_intensity": 35, "raman_active": true, "kinetic_energy": "P 69%, Mg 25%", "motion": "stretches Mg–P"}, {"frequency_cm-1": 236, "symmetry": "B2 (∥ b)", "relative_intensity": 2, "raman_active": true, "kinetic_energy": "P 92%"}, {"frequency_cm-1": 247, "symmetry": "A1 (∥ c)", "relative_intensity": 44, "raman_active": true, "kinetic_energy": "P 90%"}, {"frequency_cm-1": 251, "symmetry": "B2 (∥ b)", "relative_intensity": 14, "raman_active": true, "kinetic_energy": "P 76%, Mg 20%"}, {"frequency_cm-1": 258, "symmetry": "B2 (∥ b)", "relative_intensity": 21, "raman_active": true, "kinetic_energy": "P 78%, Mg 21%", "motion": "stretches Mg–P"}, {"frequency_cm-1": 282, "symmetry": "B2 (∥ b)", "relative_intensity": 31, "raman_active": true, "kinetic_energy": "Mg 63%, P 35%", "motion": "stretches Mg–P"}, {"frequency_cm-1": 297, "symmetry": "A1 (∥ c)", "relative_intensity": 10, "raman_active": true, "kinetic_energy": "Mg 64%, P 32%", "motion": "stretches Mg–P"}, {"frequency_cm-1": 301, "symmetry": "B1 (∥ a)", "relative_intensity": 100, "raman_active": true, "kinetic_energy": "Mg 62%, P 38%", "motion": "stretches Mg–P"}, {"frequency_cm-1": 302, "symmetry": "A2", "relative_intensity": null, "raman_active": true, "kinetic_energy": "Mg 62%, P 37%", "motion": "stretches Mg–P"}]}, "structure": {"cell": {"a": 4.344, "b": 16.009, "c": 8.121}, "sites": [["Ba", "4a", 0, 0.054, 0], ["Sr", "4a", 0, 0.2009, 0.3403], ["Mg", "4a", 0, 0.4037, 0.1381], ["P", "4a", 0, 0.1785, 0.7039], ["P", "4a", 0, 0.4456, 0.8125]], "relaxed_in": "r²SCAN+rVV10", "starting_structure": "a calculated one, made by putting other elements into a structure from the Materials Project or the Crystallography Open Database and relaxing it with the learned potential PET-OMat"}, "ground_state": {"method": "r²SCAN+rVV10", "program": "dft", "energy_above_hull_meV_per_atom": 49, "magnetic_order": "none"}, "notes_on_the_results": {"notes": ["The Born charges, as means over directions and each element's atoms, are 2.39 for Ba, 2.22 for Sr, 1.76 for Mg and −3.18 for P. A line's dipole needn't follow from the mean Born charges, since their principal values run from 1.83 to 2.86 for Ba and from 1.58 to 2.85 for Sr.", "The remaining notes are on the crystal's structure and ground state.", "The crystal lies 49 meV per atom above another structure of this formula, one from OQMD in space group Cmc2_1 too but with its atoms arranged differently."]}, "run_times": {"this_property": ["r²SCAN+rVV10 finite-difference Γ-point phonons with their ground state (10 atoms, 48 k-points): 54 s on 16 vCPUs (Intel Xeon).", "r²SCAN DFPT permittivity and Born charges with their ground state (10 atoms, 48 k-points, further k-points of its own for the field's response): 23 s on 16 vCPUs (Intel Xeon).", "Together these used 21 vCPU-minutes."]}}